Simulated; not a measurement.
{"material": "amorphous As₁₀Te₇₈Se₁₂", "family": "selector and phase-change alloys", "design": {"base": "Te", "second": "As", "second_percent": 10, "third": "Se", "third_percent": 12, "fourth": null, "fourth_percent": 0}, "nominal_atomic_percent": {"As": 10.0, "Se": 12.0, "Te": 78.0}, "method": "One cell of this glass, which learned potentials quenched from the melt and DFT then relaxed. One cell's values scatter about the glass's. The melts were cooled under a load, which was chosen to bring six trial glasses near their measured densities. So fast a quench leaves more disorder than a real glass has, and the composition may really crystallise or unmix. VASP then calculated the cells in r²SCAN+rVV10 at one k-point, without spin. A cell counts as relaxed if no force is over 0.15 eV/Å. A learned potential proposes how the ions follow a strain or a field, and directions in which it slides are pinned. That can leave one cell's modulus a fifth too high. The moduli are Voigt's averages, an upper bound. Neighbours are counted within 0.4 Å of the sum of their covalent radii but not across four-membered rings, and their means are over the atoms. The mean bond length averages each kind of bond's median. The formation energy is from the elements' crystals and molecules, whose runs had their own cutoff and k-meshes, with no correction. The electrons' responses are plain r²SCAN's. The spectrum is of independent electrons on a finer mesh, with the empty bands raised by HSE06's shift. Tauc's line is fitted where α is 100,000 to 400,000 per cm. The index is at 1550 nm, from that spectrum alone. The index leaves out the defects' absorption, below the Tauc gap or under 0.25 eV in r²SCAN. A nearly gapless cell's index can be a fifth from the others'.", "check_against_measurements": {"summary": "Against measurements on chalcogenide films and glasses, this method's mean error, and its root-mean-square error in a change, were: density 3% low and 4% (32 cases, and 1 with no value); Young's modulus 14% low and 20% (32 cases); index 7% high and 11% (18 cases); dielectric constant κ 4% high and 24% (8 cases, and 2 with no value); Tauc gap 22% low and 29% (27 cases). Over amorphous materials of all sorts, they were 1% high and 2% for 50 bond lengths, and 1% high and 13% for 53 coordination numbers. Between like materials the Tauc gap did no better than predicting no change. There were too few cases to judge dielectric constant κ. No formation energy or thermal conductivity was compared.", "properties": {"density": {"bar": "met", "least_change_taken_as_resolved": "10%"}, "Young's modulus": {"bar": "missed, with an error in a change of 20%, against a bar of 13% and 44% for predicting no change", "least_change_taken_as_resolved": "22%"}, "refractive index": {"bar": "missed, with an error in a change of 11%, against a bar of 3.5% and 22% for predicting no change", "least_change_taken_as_resolved": "13%"}, "mean bond length": {"bar": "missed, with an error in a change of 2.7% among films, against a bar of 2% and 22% for predicting no change", "least_change_taken_as_resolved": "4%"}, "mean coordination number": {"bar": "missed, with an error in a change of 13% (15% among films), against a bar of 10% and 69% for predicting no change", "least_change_taken_as_resolved": "17%"}}, "failed": {"Tauc gap, between like materials": "an error in a change of 29%, against a bar of 9% and 24% for predicting no change"}}, "atoms_in_the_cell": {"As": 10, "Se": 12, "Te": 78}, "density_g_per_cm3": 5.594, "youngs_modulus_gpa": 22.819, "mean_coordination": 2.26, "mean_bond_length_angstrom": 2.746, "formation_energy_ev_per_atom": 0.096, "bulk_modulus_gpa": 17.501, "shear_modulus_gpa": 8.895, "failures": [], "structure_from_the_learned_potential": {"cubic_cell_side_angstrom": 14.974, "positions_angstrom": {"As": [[6.585, 8.254, 6.262], [14.304, 13.113, 14.475], [2.168, 14.81, 13.468], [4.751, 0.435, 2.81], [4.511, 10.409, 8.454], [2.813, 12.79, 10.501], [4.87, 11.739, 4.86], [10.626, 2.139, 3.993], [13.133, 9.45, 9.649], [8.362, 2.111, 1.528]], "Se": [[12.499, 14.552, 0.206], [3.548, 12.896, 12.785], [9.699, 0.365, 2.565], [6.577, 10.46, 7.234], [0.002, 14.214, 12.408], [9.813, 2.202, 13.712], [5.054, 12.429, 9.674], [14.959, 10.023, 8.252], [10.779, 5.117, 11.144], [13.258, 8.631, 14.166], [1.307, 14.093, 0.635], [9.354, 1.616, 5.968]], "Te": [[2.547, 1.777, 3.645], [7.044, 0.885, 14.508], [1.212, 7.453, 7.839], [1.157, 9.705, 4.105], [8.404, 7.312, 10.867], [4.429, 5.035, 13.164], [6.672, 5.171, 1.185], [2.918, 4.343, 1.552], [4.303, 1.732, 11.21], [0.655, 2.631, 13.166], [5.884, 2.769, 7.305], [13.83, 11.474, 5.234], [4.517, 8.176, 4.544], [13.672, 5.89, 1.18], [2.174, 0.397, 10.002], [11.849, 12.811, 6.842], [7.69, 4.892, 7.886], [6.675, 4.111, 11.724], [1.461, 5.757, 3.604], [6.057, 8.879, 10.876], [3.457, 9.421, 14.072], [2.902, 11.362, 6.548], [14.522, 13.109, 8.627], [9.234, 11.694, 10.115], [6.473, 2.388, 3.402], [6.674, 10.541, 13.045], [2.581, 7.648, 10.491], [5.488, 6.774, 8.154], [0.111, 7.974, 12.196], [9.602, 5.748, 2.038], [10.623, 3.347, 7.549], [11.037, 10.169, 8.068], [12.243, 5.731, 9.099], [11.892, 7.145, 3.027], [10.29, 13.568, 13.918], [1.344, 5.073, 14.295], [14.662, 7.6, 5.237], [2.511, 4.905, 7.392], [3.304, 4.947, 10.512], [6.967, 7.551, 14.516], [11.996, 10.976, 13.76], [12.758, 1.034, 5.17], [7.769, 13.009, 12.19], [12.974, 12.591, 2.855], [4.42, 1.253, 0.263], [13.395, 11.729, 10.996], [8.604, 5.513, 4.754], [5.429, 5.632, 3.895], [9.345, 0.837, 10.596], [0.382, 3.179, 8.022], [13.542, 3.199, 1.846], [8.71, 4.484, 13.58], [11.839, 14.906, 11.384], [1.732, 14.742, 5.437], [1.313, 10.457, 12.584], [2.058, 7.904, 0.964], [7.904, 9.396, 2.968], [14.401, 4.36, 10.284], [6.291, 0.981, 9.35], [9.478, 12.395, 5.322], [14.316, 0.058, 3.108], [3.845, 0.013, 7.218], [14.707, 3.687, 4.442], [11.389, 5.183, 5.447], [8.929, 11.302, 1.189], [9.713, 8.054, 14.749], [12.784, 2.71, 13.706], [5.867, 14.13, 5.494], [14.874, 9.545, 1.541], [9.472, 7.662, 8.339], [12.342, 5.456, 13.312], [13.192, 0.606, 9.042], [7.11, 13.16, 2.252], [5.003, 11.711, 1.0], [8.952, 14.018, 8.437], [10.202, 9.295, 12.11], [9.828, 9.654, 4.896], [3.159, 12.464, 2.952]]}}, "structure_relaxed_by_dft": {"cubic_cell_side_angstrom": 15.122, "positions_angstrom": {"As": [[6.706, 8.337, 6.439], [14.481, 13.209, 14.585], [2.133, 15.03, 13.561], [4.788, 0.545, 2.823], [4.521, 10.566, 8.59], [2.885, 12.93, 10.687], [4.833, 11.864, 5.016], [10.743, 2.162, 4.097], [13.319, 9.544, 9.731], [8.516, 2.024, 1.67]], "Se": [[12.594, 14.568, 0.097], [3.581, 13.082, 12.992], [9.894, 0.325, 2.69], [6.581, 10.574, 7.352], [0.037, 14.326, 12.498], [9.711, 2.252, 13.715], [5.122, 12.548, 9.844], [0.116, 9.984, 8.372], [10.992, 4.969, 11.158], [13.772, 8.659, 14.211], [1.3, 14.225, 0.606], [9.449, 1.765, 6.073]], "Te": [[2.563, 1.88, 3.608], [7.283, 0.301, 15.091], [1.156, 7.513, 7.731], [1.277, 9.928, 4.107], [8.562, 7.286, 11.02], [4.083, 4.903, 13.312], [6.716, 5.284, 1.257], [2.912, 4.415, 1.63], [4.584, 1.711, 11.346], [0.391, 2.531, 13.349], [5.89, 2.917, 7.362], [13.957, 11.752, 5.154], [4.612, 8.244, 4.752], [13.732, 6.035, 1.169], [2.346, 0.402, 10.244], [11.978, 12.936, 6.872], [7.75, 4.973, 7.99], [6.56, 4.295, 11.911], [1.173, 5.927, 3.806], [6.228, 8.871, 10.94], [3.607, 9.382, 14.399], [2.897, 11.562, 6.715], [14.698, 13.246, 8.728], [9.384, 11.732, 10.215], [6.594, 2.42, 3.469], [6.631, 10.578, 13.145], [2.67, 7.535, 10.311], [5.64, 6.822, 8.363], [0.35, 8.016, 12.149], [9.65, 6.142, 2.199], [10.956, 3.455, 7.564], [11.227, 10.256, 8.094], [12.435, 5.752, 9.187], [12.024, 7.647, 2.718], [10.259, 13.529, 14.013], [1.251, 4.876, 14.508], [14.713, 7.889, 5.202], [2.58, 4.942, 7.15], [3.28, 4.787, 10.629], [6.901, 7.614, 14.798], [12.341, 10.798, 13.83], [12.943, 1.055, 5.175], [7.827, 13.005, 12.282], [13.065, 12.827, 2.749], [4.692, 1.319, 0.25], [13.623, 11.814, 11.045], [8.718, 5.732, 4.878], [5.327, 5.707, 3.964], [9.497, 0.842, 10.595], [0.62, 3.176, 7.928], [13.416, 3.38, 1.889], [8.559, 4.51, 13.82], [11.988, 15.11, 11.524], [1.699, 14.98, 5.42], [1.663, 10.422, 12.656], [2.035, 7.866, 1.02], [7.606, 10.066, 3.093], [14.659, 4.3, 10.206], [6.435, 1.077, 9.326], [9.653, 12.586, 5.309], [14.395, 0.148, 3.001], [3.835, 0.111, 7.219], [14.69, 3.734, 4.541], [11.453, 5.258, 5.477], [8.995, 11.39, 0.966], [9.677, 8.279, 15.1], [12.636, 2.717, 13.945], [5.867, 14.261, 5.603], [0.057, 9.733, 1.582], [9.687, 7.697, 8.523], [12.361, 5.472, 13.377], [13.348, 0.569, 9.177], [7.179, 13.335, 2.12], [4.96, 11.717, 1.053], [9.157, 14.037, 8.571], [10.38, 9.256, 12.376], [9.655, 9.802, 4.941], [3.155, 12.579, 3.046]]}}, "run_times": ["melt and quench on a learned NEP in LAMMPS, and an anneal on PET-MAD-S 1.6, 6 runs (100 atoms): 815 to 1,705 s each on 4 vCPUs (AMD EPYC, Intel Xeon).", "r²SCAN+rVV10 relaxation in VASP, 6 runs (100 atoms): 1,447 to 3,455 s each on 16 vCPUs (AMD EPYC, Intel Xeon).", "a step, with no result, 4 runs: 75 to 189 s each on 16 vCPUs (AMD EPYC, Intel Xeon).", "r²SCAN+rVV10 elastic constants in VASP, 6 runs (100 atoms): 1,383 to 2,601 s each on 16 vCPUs (AMD EPYC).", "HSE06 levels in VASP, 4 runs (100 atoms): 259 to 381 s each on 16 vCPUs (AMD EPYC).", "r²SCAN optical spectrum in VASP, 4 runs (100 atoms): 425 to 1,168 s each on 16 vCPUs (AMD EPYC, Intel Xeon)."]}